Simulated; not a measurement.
{"formula": "YNi3Si", "space_group": "P4mm", "property": "electric field gradients and quadrupole couplings", "method": {"name": "r²SCAN", "program": "our DFT code", "known_error": "In our tests on 74 crystals, 83 quadrupole couplings of various elements lay typically 10% from the measured ones, and within 25% four times in five, though small ones can be far off."}, "notes": ["The gradients are for atoms at rest. Vzz is the tensor's principal value of largest size. A coupling is the size of eQVzz/h, for the isotope's tabulated quadrupole moment Q (Stone, IAEA, INDC(NDS)-0833, 2021). A site's number counts its element's sites in the structure's order."], "caution": "Some of these results are doubtful; see the notes after them.", "structure": {"cell": {"a": 3.84, "c": 4.896}, "sites": [["Y", "1a", 0, 0, 0], ["Ni", "1b", 0.5, 0.5, 0.1855], ["Ni", "2c", 0.5, 0, 0.4856], ["Si", "1b", 0.5, 0.5, 0.7301]], "relaxed_in": "r²SCAN", "starting_structure": "a guess, made by putting other elements into a structure that a learned potential had relaxed, and scaling its cell"}, "values": {"sites": {"Y": {"Vzz_1e21_V_per_m2": 0.94, "asymmetry": 0.0}, "Ni1": {"Vzz_1e21_V_per_m2": -1.14, "asymmetry": 0.0, "Vzz_axis": "along c (towards a neighbouring Si)", "isotope": "61Ni", "quadrupole_coupling_size_MHz": 4.47, "highest_NQR_line_MHz": 2.24}, "Ni2": {"Vzz_1e21_V_per_m2": 0.42, "asymmetry": 0.19, "Vzz_axis": "at right angles to c", "isotope": "61Ni", "quadrupole_coupling_size_MHz": 1.64, "highest_NQR_line_MHz": 0.824}, "Si": {"Vzz_1e21_V_per_m2": -1.13, "asymmetry": 0.0}}}, "ground_state": {"method": "r²SCAN", "program": "our DFT code", "energy_above_hull_meV_per_atom": 62, "magnetic_order": "none"}, "notes_on_the_results": {"notes": ["By Löwdin's projections, Ni1's d orbitals hold 8.89 electrons, and dxy + dx²−y² − (dxz + dyz)/2 − dz² is +0.10, with z along the axis of Vzz; Ni2's d orbitals hold 8.89 electrons, and dxy + dx²−y² − (dxz + dyz)/2 − dz² is +0.12, with z along the axis of Vzz. These counts move charge from anions to cations, so they compare only between sites with like neighbours, and to about 0.03 electron. A positive imbalance makes Vzz more positive, but uneven p orbitals, which aren't counted, often outweigh it.", "The gradient at Ni1 and Ni2 is less sure than the known error says. In our repeats of gradients over 0.3 × 10²¹ V/m² that passed our other checks, our DFT code's and VASP's sizes differed by over a quarter at 17 of 48 sites of Ni and 12 of 44 of Ir, against 4% of all others.", "At Y and Si, a coarser mesh of k-points may change the gradient by up to a quarter, or by 0.04 × 10²¹ V/m² where it is small."]}, "run_times": {"this_property": ["Our DFT code, r²SCAN single point with electric field gradients, 2 runs (5 atoms): 41 s (2,592 k-points) and 73 s (5,324 k-points) on 4 vCPUs (AMD EPYC).", "Our DFT code, r²SCAN single point (5 atoms, 1,134 k-points): 22 s on 4 vCPUs (AMD EPYC).", "Together these used 9.1 vCPU-minutes."]}}